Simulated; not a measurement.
{"formula": "Na3Y3MnS8", "space_group": "R-3m", "property": "effective masses", "method": {"name": "r²SCAN without spin–orbit coupling or phonons, as the bare bands' conductivity masses, averaged over each edge's carriers at 300 K", "program": "The DFT code and BoltzTraP2 26.3.1", "known_error": "We have no test on magnets, whose masses depend strongly on the functional."}, "notes": ["A carrier's mass is the harmonic mean over directions.", "The distance to the next band is the least at one k-point, among the states within 0.1 eV of the edge.", "The masses are averaged over magnetic domains.", "The moments are held in their order, which a real crystal may have lost at 300 K. Another order, even of nearly the same energy, can halve or double a heavy mass.", "The remaining notes are on the crystal's structure and ground state.", "r²SCAN can choose the wrong magnetic order, or give one to a crystal that really has none."], "caution": "The crystal's structure or ground state is in some doubt; see the notes after the results.", "structure": {"cell": {"a": 7.748, "c": 19.97}, "sites": [["Na", "9d", 0.5, 0, 0.5], ["Y", "9e", 0.5, 0, 0], ["Mn", "3a", 0, 0, 0], ["S", "6c", 0, 0, 0.2567], ["S", "18h", 0.1491, 0.8509, 0.0699]], "relaxed_in": "r²SCAN", "starting_structure": "a calculated one from the Alexandria database"}, "values": {"electron_mass_mₑ": 1.1, "electron_masses_by_direction_mₑ": {"in the ab plane": 0.98, "along c": 1.7}, "electron_density_of_states_mass_mₑ": 1.1, "effective_density_of_conduction_states_at_300_K_per_cm3": 2.9e+19, "distance_to_the_next_conduction_band_of_its_spin_eV": 0.27, "hole_mass_mₑ": 1.1, "hole_masses_by_direction_mₑ": {"in the ab plane": 0.73, "along c": 8.5}, "hole_density_of_states_mass_mₑ": 2.4, "effective_density_of_valence_states_at_300_K_per_cm3": 9.3e+19, "distance_to_the_next_valence_band_of_its_spin_eV": 0.0}, "ground_state": {"method": "r²SCAN", "program": "dft", "energy_above_hull_meV_per_atom": 67, "magnetic_order": "antiferromagnetic"}, "notes_on_the_results": {"notes": ["Two bands of one spin meet at the valence top, to within 5 meV.", "The magnetic cell is twice as large as the crystal's primitive cell. That folds the bands, so the next band can be the same one, brought from another wavevector.", "The remaining notes are on the crystal's structure and ground state.", "Without a U, the gap in r²SCAN of a compound with moments on an open d shell can be several times too narrow."]}, "run_times": {"this_property": ["r²SCAN single point with band energies, 6 runs (30 atoms, 64 k-points, spin-polarised): from 1.9 min (bands at 198 k-points) to 3.7 min (bands at 28 k-points) on 16 vCPUs (Intel Xeon), summing to 16 min.", "BoltzTraP2, band interpolation and Boltzmann transport (30 atoms, 16 bands, 715 irreducible k-points): 22 s on 4 vCPUs (AMD EPYC).", "Together these used 4.2 vCPU-hours."]}}